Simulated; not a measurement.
{"formula": "Mg14AlSb", "space_group": "P-6m2", "property": "optical response and colour of a metal", "method": {"name": "r²SCAN", "program": "dft", "known_error": "In our tests on 21 metals, its reflectance near 633 nm missed the measured one by 4 percentage points in the median, but by 19 to 28 in copper, TiN and AuAl₂, and in an earlier test by 38 in VN."}, "notes": ["The spectrum is that of independent particles, without local fields or spin–orbit coupling. The free electrons' damping isn't calculated, but taken as 0.1 eV. The transitions between bands are smeared by 0.1 eV, and their lifetimes, which would smooth peaks and dips, are left out.", "A reflectance is a flat surface's at normal incidence, and the colour is that of its mirror reflection in daylight. They and ε are means over polarisations. The film is free-standing and has that mean ε, and the sunlight is AM1.5G. The sphere is far smaller than the wavelength, and a value for a range is a mean over photon energy.", "The lowest plasmon is taken as the first energy at which ε₁ rises through zero with an ε₂ under 2, or under 5 if that zero is sharp. The strongest peak of energy loss can lie far higher. Over 8 eV ε₁ often grazes zero, so the plasmon can be many eV wide, and another zero could have counted. Its energy hasn't been tested against measurement."], "caution": "The crystal's structure or ground state is in some doubt; see the notes after the results.", "values": {"unscreened_plasma_energy_of_free_electrons_eV": 4.72, "least_unscreened_plasma_energy_over_polarisations_eV": 4.47, "polarisation_of_plasmon_and_onset": "along c", "lowest_plasmon_eV": 11.74, "interband_onset_eV": null, "reflectance_percent": {"450 nm": 85, "550 nm": 85, "633 nm": 85, "650 nm": 84}, "permittivity_at_633_nm": {"ε1": -32, "ε2": 19}, "interband_ε2": {"0.5 eV": 175, "0.75 eV": 113, "1 eV": 80, "1.25 eV": 55, "1.5 eV": 38, "2 eV": 18, "3 eV": 4.9, "5 eV": 0.98}, "plasmonic_quality_−ε1/ε2_at_633_nm": 1.7, "colour_CIELAB": {"L*": 94, "a*": 0, "b*": 0, "C*": 0}, "sunlight_absorbed_by_an_opaque_piece_percent": 16, "daylight_through_a_10_nm_film_percent": 18, "width_of_hyperbolic_range_eV": 0.0, "absorption_of_a_small_sphere_in_water_um2_per_um3": {"400 to 700 nm": 6.3, "700 to 1350 nm": 1.7}, "mean_interband_ε2_from_800_to_2500_nm": 85}, "structure": {"cell": {"a": 6.299, "c": 10.293}, "sites": [["Mg", "2g", 0, 0, 0.2499], ["Mg", "3j", 0.8339, 0.1661, 0], ["Mg", "3k", 0.8337, 0.1663, 0.5], ["Mg", "6n", 0.4999, 0.5001, 0.2451], ["Al", "1c", "1/3", "2/3", 0], ["Sb", "1d", "1/3", "2/3", 0.5]], "relaxed_in": "r²SCAN", "starting_structure": "a calculated one from the Materials Project"}, "ground_state": {"method": "r²SCAN", "program": "dft", "energy_above_hull_meV_per_atom": 59, "magnetic_order": "none"}, "notes_on_the_results": {"notes": ["The free electrons' plasma energy is 4.72 eV (4.5 across c and 5.2 along c). The plasmon is given for light polarised along c, where the crystal conducts best. With the transitions between bands, the lowest plasmon lies at 11.74 eV, where that polarisation's ε₁ rises through zero and ε₂, with the free electrons' part, is 0.10.", "For light polarised along c, the ε₂ of the transitions between bands is already over 1 at 0.3 eV, the lowest energy that is looked at, so no onset is given. A clear window, in which it stays under 1 just above the plasmon, is looked for only where the plasmon lies under 5 eV.", "At 633 nm, depending on the polarisation, it reflects 83% across c and 88% along c, a contrast of 5 points.", "The absorption of a small sphere of it in water has no strong, clear peak between 0.5 and 5 eV, but rises to 215 μm² per μm³ by 5 eV. The sphere's plasmon needs ε₁ near −3.5 and a small ε₂.", "The remaining notes are on the crystal's structure and ground state.", "Learned potentials relaxed some other structures of this formula and put them higher, and DFT didn't calculate them, so one may still be lower."]}, "run_times": {"this_property": ["r²SCAN single point with independent-particle optics (16 atoms, 245 k-points, 184 bands, k·p interpolation between the k-points): 3.7 min on 4 vCPUs (Intel Xeon)."]}}